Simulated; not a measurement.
{"series": "an adatom's exchange into the top layer, as the crystal changes (dopant: P; its sublattice: anion sites; face: (110); cover: none)", "what_changes": "the crystal", "about": "These values are gathered from the members' own records, and the series may have further members that aren't given here. A pair of members is compared in the methods that have both. The methods disagree on it if two put it in opposite orders, each by more than any stated margin, and it's otherwise too close to tell if one is within that margin. Signs are counted likewise. A percentage is null where the mean size is within the margin. Agreement between methods doesn't show that they're right.", "quantities": [{"quantity": "the barrier from the lowest earlier minimum on the surface to the saddle, in eV", "methods_and_checks": ["Plane-wave PAW DFT on slabs in the DFT code, with no zero-point terms. A learned potential proposed the structures, r²SCAN+rVV10 converged them, and any other method is a single point on those. This sort of step hasn't been checked against measurements. Where 17 of our saddles' energies from the gas were set against experiments, mostly for small molecules on silicon and metals, r²SCAN+rVV10 was off by 0.38 eV on average (70% of their mean size), and too low in 16. On the same structures the error was 0.30 eV (55%) in rev-vdW-DF2, 0.28 eV (51%) in RPBE. RPBE has no dispersion term, so can put a state that dispersion binds, as it does a large adsorbed molecule, far too high. The methods' agreement is therefore also counted without it."], "members": [{"member": "AlAs", "r²SCAN+rVV10": 0.8, "HSE06-D3(BJ)": 0.7, "rev-vdW-DF2": 0.75, "RPBE": 0.81}, {"member": "GaAs", "r²SCAN+rVV10": 0.65, "HSE06-D3(BJ)": 0.63, "rev-vdW-DF2": 0.57, "RPBE": 0.67}, {"member": "GaSb", "r²SCAN+rVV10": 0.55, "HSE06-D3(BJ)": 0.5, "rev-vdW-DF2": 0.57, "RPBE": 0.72}, {"member": "InAs", "r²SCAN+rVV10": 0.53, "HSE06-D3(BJ)": 0.51, "rev-vdW-DF2": 0.49, "RPBE": 0.58}], "agreement": {"margin": 0.03, "all methods but RPBE": {"on_each_member's_sign": {"agree": 4, "disagree": 0}, "on_each_pair's_order": {"agree": 4, "disagree": 0, "too_close_to_tell": 2}}, "all methods": {"on_each_member's_sign": {"agree": 4, "disagree": 0}, "on_each_pair's_order": {"agree": 4, "disagree": 1, "too_close_to_tell": 1}}, "HSE06-D3(BJ) against r²SCAN+rVV10": {"on_each_member's_sign": {"agree": 4, "disagree": 0}, "on_each_pair's_order": {"agree": 5, "disagree": 0, "too_close_to_tell": 1}, "mean_difference": -0.0475, "mean_absolute_difference_as_percent_of_the_mean_size": 7.5, "mean_absolute_difference_in_changes_between_members_as_percent_of_their_mean_size": 29.7}, "rev-vdW-DF2 against r²SCAN+rVV10": {"on_each_member's_sign": {"agree": 4, "disagree": 0}, "on_each_pair's_order": {"agree": 4, "disagree": 0, "too_close_to_tell": 2}, "mean_difference": -0.0375, "mean_absolute_difference_as_percent_of_the_mean_size": 7.5, "mean_absolute_difference_in_changes_between_members_as_percent_of_their_mean_size": 34.1}, "RPBE against r²SCAN+rVV10": {"on_each_member's_sign": {"agree": 4, "disagree": 0}, "on_each_pair's_order": {"agree": 4, "disagree": 1, "too_close_to_tell": 1}, "mean_difference": 0.0625, "mean_absolute_difference_as_percent_of_the_mean_size": 9.9, "mean_absolute_difference_in_changes_between_members_as_percent_of_their_mean_size": 56.0}}}, {"quantity": "the largest rise on the whole way from the reactants to the products, any desorption included, in eV", "methods_and_checks": ["Plane-wave PAW DFT on slabs in the DFT code, with no zero-point terms. A learned potential proposed the structures, r²SCAN+rVV10 converged them, and any other method is a single point on those. This sort of step hasn't been checked against measurements. Where 17 of our saddles' energies from the gas were set against experiments, mostly for small molecules on silicon and metals, r²SCAN+rVV10 was off by 0.38 eV on average (70% of their mean size), and too low in 16. On the same structures the error was 0.30 eV (55%) in rev-vdW-DF2, 0.28 eV (51%) in RPBE. RPBE has no dispersion term, so can put a state that dispersion binds, as it does a large adsorbed molecule, far too high. The methods' agreement is therefore also counted without it."], "members": [{"member": "AlAs", "r²SCAN+rVV10": 0.8, "HSE06-D3(BJ)": 0.7, "rev-vdW-DF2": 0.75, "RPBE": 0.81}, {"member": "GaAs", "r²SCAN+rVV10": 0.65, "HSE06-D3(BJ)": 0.63, "rev-vdW-DF2": 0.57, "RPBE": 0.67}, {"member": "GaSb", "r²SCAN+rVV10": 0.55, "HSE06-D3(BJ)": 0.5, "rev-vdW-DF2": 0.57, "RPBE": 0.72}, {"member": "InAs", "r²SCAN+rVV10": 0.53, "HSE06-D3(BJ)": 0.51, "rev-vdW-DF2": 0.49, "RPBE": 0.64}], "agreement": {"margin": 0.03, "all methods but RPBE": {"on_each_member's_sign": {"agree": 4, "disagree": 0}, "on_each_pair's_order": {"agree": 4, "disagree": 0, "too_close_to_tell": 2}}, "all methods": {"on_each_member's_sign": {"agree": 4, "disagree": 0}, "on_each_pair's_order": {"agree": 3, "disagree": 1, "too_close_to_tell": 2}}, "HSE06-D3(BJ) against r²SCAN+rVV10": {"on_each_member's_sign": {"agree": 4, "disagree": 0}, "on_each_pair's_order": {"agree": 5, "disagree": 0, "too_close_to_tell": 1}, "mean_difference": -0.0475, "mean_absolute_difference_as_percent_of_the_mean_size": 7.5, "mean_absolute_difference_in_changes_between_members_as_percent_of_their_mean_size": 29.7}, "rev-vdW-DF2 against r²SCAN+rVV10": {"on_each_member's_sign": {"agree": 4, "disagree": 0}, "on_each_pair's_order": {"agree": 4, "disagree": 0, "too_close_to_tell": 2}, "mean_difference": -0.0375, "mean_absolute_difference_as_percent_of_the_mean_size": 7.5, "mean_absolute_difference_in_changes_between_members_as_percent_of_their_mean_size": 34.1}, "RPBE against r²SCAN+rVV10": {"on_each_member's_sign": {"agree": 4, "disagree": 0}, "on_each_pair's_order": {"agree": 3, "disagree": 1, "too_close_to_tell": 2}, "mean_difference": 0.0775, "mean_absolute_difference_as_percent_of_the_mean_size": 12.3, "mean_absolute_difference_in_changes_between_members_as_percent_of_their_mean_size": 62.6}}}, {"quantity": "the reaction energy, in eV", "methods_and_checks": ["Plane-wave PAW DFT on slabs in the DFT code, with no zero-point terms. A learned potential proposed the structures, r²SCAN+rVV10 converged them, and any other method is a single point on those. This sort of step hasn't been checked against measurements. Where 17 of our saddles' energies from the gas were set against experiments, mostly for small molecules on silicon and metals, r²SCAN+rVV10 was off by 0.38 eV on average (70% of their mean size), and too low in 16. On the same structures the error was 0.30 eV (55%) in rev-vdW-DF2, 0.28 eV (51%) in RPBE. RPBE has no dispersion term, so can put a state that dispersion binds, as it does a large adsorbed molecule, far too high. The methods' agreement is therefore also counted without it."], "members": [{"member": "AlAs", "r²SCAN+rVV10": -0.21, "HSE06-D3(BJ)": -0.22, "rev-vdW-DF2": -0.24, "RPBE": -0.27}, {"member": "GaAs", "r²SCAN+rVV10": -0.05, "HSE06-D3(BJ)": -0.05, "rev-vdW-DF2": -0.22, "RPBE": -0.2}, {"member": "GaSb", "r²SCAN+rVV10": -0.41, "HSE06-D3(BJ)": -0.42, "rev-vdW-DF2": -0.27, "RPBE": -0.26}, {"member": "InAs", "r²SCAN+rVV10": 0.0, "HSE06-D3(BJ)": 0.03, "rev-vdW-DF2": -0.11, "RPBE": -0.08}], "agreement": {"margin": 0.03, "all methods but RPBE": {"on_each_member's_sign": {"agree": 3, "disagree": 0, "too_close_to_tell": 1}, "on_each_pair's_order": {"agree": 4, "disagree": 0, "too_close_to_tell": 2}}, "all methods": {"on_each_member's_sign": {"agree": 3, "disagree": 0, "too_close_to_tell": 1}, "on_each_pair's_order": {"agree": 4, "disagree": 0, "too_close_to_tell": 2}}, "HSE06-D3(BJ) against r²SCAN+rVV10": {"on_each_member's_sign": {"agree": 3, "disagree": 0, "too_close_to_tell": 1}, "on_each_pair's_order": {"agree": 6, "disagree": 0}, "mean_difference": 0.0025, "mean_absolute_difference_as_percent_of_the_mean_size": 7.5, "mean_absolute_difference_in_changes_between_members_as_percent_of_their_mean_size": 9.4}, "rev-vdW-DF2 against r²SCAN+rVV10": {"on_each_member's_sign": {"agree": 3, "disagree": 0, "too_close_to_tell": 1}, "on_each_pair's_order": {"agree": 4, "disagree": 0, "too_close_to_tell": 2}, "mean_difference": -0.0425, "mean_absolute_difference_as_percent_of_the_mean_size": 67.2, "mean_absolute_difference_in_changes_between_members_as_percent_of_their_mean_size": 72.7}, "RPBE against r²SCAN+rVV10": {"on_each_member's_sign": {"agree": 3, "disagree": 0, "too_close_to_tell": 1}, "on_each_pair's_order": {"agree": 5, "disagree": 0, "too_close_to_tell": 1}, "mean_difference": -0.035, "mean_absolute_difference_as_percent_of_the_mean_size": 65.7, "mean_absolute_difference_in_changes_between_members_as_percent_of_their_mean_size": 66.2}}}]}